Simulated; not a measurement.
{"formula": "LaMoO4F", "space_group": "C2/m", "property": "band gap under pressure", "method": {"name": "r²SCAN, from cells of slightly less and more volume with the shape and atoms relaxed, at 0 K", "program": "dft", "known_error": "In our tests of r²SCAN on nine mostly stiff crystals without moments, the gap's dE/d ln V was on average 1.0 eV from the measured one and its dE/dP 7 meV per GPa, though a soft crystal's error per GPa can be many times that."}, "notes": ["The remaining notes are on the crystal's structure and ground state.", "In a wide-gap oxide of Ti, V, Nb, Ta, Mo or W, the gap in r²SCAN is typically 0 to 15% below the measured edge of absorption, by our tests."], "caution": "Some of these results are doubtful; see the notes after them.", "values": {"gap_slope_with_pressure_meV_per_GPa": -3.3, "gap_slope_with_log_volume_eV": 0.2, "least_direct_gap_slope_with_log_volume_eV": null, "hydrostatic_bulk_modulus_GPa": 62.1}, "structure": {"cell": {"a": 9.981, "b": 7.666, "c": 7.152, "beta": 107.79}, "sites": [["La", "4i", 0.2054, 0, 0.11], ["Mo", "4i", 0.3502, 0, 0.7251], ["F", "4i", 0.0127, 0, 0.8248], ["O", "4i", 0.268, 0, 0.4719], ["O", "4i", 0.467, 0, 0.2238], ["O", "8j", 0.2036, 0.3195, 0.1574]], "relaxed_in": "r²SCAN", "starting_structure": "a guess, made by putting other elements into a known structure and scaling its cell"}, "ground_state": {"method": "r²SCAN", "program": "dft", "energy_above_hull_meV_per_atom": 29, "band_gap_eV": 4.24, "magnetic_order": "none"}, "notes_on_the_results": {"notes": ["With 2% less and more volume (steps of 0.02 in ln V), and the shape and atoms relaxed, the pressure changes by +1.24 and −1.25 GPa, which is a bulk modulus of 62.1 GPa. Each 1% of volume changes a by 0.43%, b by 0.32% and c by 0.34%, and the angles too.", "The r²SCAN gap changes by −5 meV when squeezed and by +3 meV when stretched, so dE/d ln V is 0.20 eV and dE/dP is −3.3 meV per GPa.", "The least direct gap changes by +27 meV when squeezed and by −15 meV when stretched. Those make no single slope. The squeezed side alone gives a dE/d ln V of −1.34 eV and the stretched side −0.76, and neither counts as a result.", "A slope of under 1 eV in the volume is within the method's error, so even its sign is unsure.", "The remaining notes are on the crystal's structure and ground state.", "The crystal's relaxation moved far from the starting structure.", "Another structure of this formula, one built by analogy with a form of SmMoO₄F, in space group P2_1/c, lies 19 meV per atom below the crystal."]}, "run_times": {"this_property": ["r²SCAN relaxation in a fixed cell, 9 runs (14 atoms, 144 k-points): from 22 s (4 steps) to 37 s (6 steps) on 16 vCPUs (Intel Xeon), summing to 4.5 min.", "r²SCAN single point with band energies, 3 runs (14 atoms, 45 k-points): from 7 s (bands at 53 k-points) to 11 s (bands at 58 k-points) on 16 vCPUs (Intel Xeon), summing to 29 s.", "Together these used 79 vCPU-minutes."]}}